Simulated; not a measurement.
{"material": "A free film of polar orthorhombic (Pca2₁) ZrO2 with (110) faces, 8 layers of cations thick, with its lattice free, bare", "series": ["A free film of polar orthorhombic (Pca2₁) ZrO2 with (110) faces, 8 layers of cations thick, bare. What changes is the strain.", "A free film of a compound in the phase polar orthorhombic (Pca2₁) with (110) faces, 8 layers of cations thick, with its lattice free, bare. What changes is the compound.", "A free film of ZrO2 with faces that come from the fluorite cube's {110}, 8 layers of cations thick, with its lattice free, bare. What changes is the phase and its face."], "method": "Plane-wave PAW DFT in VASP 6.6.1, with static nuclei and a 600 eV cutoff, on a neutral periodic film of Zr16O32 with 14 Å of vacuum and a dipole correction. It was cut from the crystal's r²SCAN+rVV10 structure (indexed on a cell of 5.273, 5.062 and 5.085 Å at 90.0°, 90.0° and 90.0°), with a face of 5.085 × 7.310 Å at 90.0°. Energies are on a 2×1 k-mesh that is shifted off Γ. Levels are on a 2×2 one with Γ, which can miss a band's edge, and so are HSE06's energies, as differences from r²SCAN+rVV10's. One-shot HSE06 is HSE06's energy and levels on r²SCAN+rVV10's orbitals, without self-consistency. There is no vibrational energy, substrate or electrode. It began as the film that was found at that lattice with the help of the learned potential PET-MAD, whose search is in its own record, and r²SCAN+rVV10 then relaxed its atoms and its face's cell, with steps from PET-MAD. Areas are those before that, and its bonds are compared with the crystal's with that strain undone. Every atom was free, with no symmetry. The other functionals' values are single points on that structure and on its crystal's. By our own marks, a film keeps its phase if at most a twentieth of its middle layers' bonds break, as few are new, and as vectors they lie within 0.35 Å of the crystal's on average. A bond that moves by over 1.2 Å counts as broken.", "known_errors": ["r²SCAN+rVV10's bare surface energies, as means over Wulff shapes, against 17 measured on oxides, nearly all by calorimetry on powders: 28% off on average (our mark is 25%), and 7 are too large in size; the changes between them are 79% off (mark 50%), and 37 of 49 go the right way. This missed our marks. The measurements disagree too: monoclinic ZrO2 has 3.45 J/m² by its heat of solution (Radha et al., 2009), and 1.93 by that of adsorbing water (Drazin and Castro, 2015).", "r²SCAN+rVV10's shifts of the outer atoms, against 18 from diffraction on TiO2, Al2O3, MgO and ZnO: 64% off on average (our mark is 40%), and 12 are too large in size; 16 of 18 have the right sign. This missed our marks.", "The crystals' ionisation energies in HSE06, one-shot or self-consistent, against 9 from photoemission on oxides and GaN: 7% off on average (our mark is 10%), and 3 are too large in size; the changes between them are 71% off (mark 50%), and 24 of 27 go the right way. This missed our marks.", "A search with twice the effort, from another seed, found a lower form, by over 0.02 J/m², in 0 of 40 bare films that keep their phase. The largest gain was 0.00 J/m², or 0% of their mean surface energy.", "The records give the forms so found, but a film with no such start may have missed as much.", "In PBEsol, Quantum ESPRESSO's energies for each area differ from VASP's by 1.1% on average, in 82 of our bare films.", "On average over the 319 of our bare ZrO2 films that had both, one-shot HSE06 differs from self-consistent HSE06 by 0.2% in the energy for each area, +0.05 eV (+0.6%) in the ionisation energy and +0.12 eV (+2.4%) in the gap."], "thickness_at_the_crystal's_density_nm": 1.46, "r²SCAN+rVV10_phase": "Of the 78 bonds that its middle has as cut, it has broken 0, and it has made 0 new. As vectors they lie 0.08 Å from the crystal's. The coordination there is 6.8. So it keeps its phase.", "energies": {"about": "The film's energy over that of its crystal, for the area of its two faces, so it's their mean.", "surface_energy_J_per_m2": {"r²SCAN+rVV10": 1.869, "r²SCAN": 1.634, "PBEsol": 1.515, "LDA": 1.721, "one-shot HSE06": 1.516, "HSE06": 1.514, "spread_as_percent_of_the_main_value": 19}, "the_compound's_usual_phase": "monoclinic (P2₁/c)", "the_film's_energy_over_that_phase's_crystal_meV_per_cation": {"r²SCAN+rVV10": 576.7, "r²SCAN": 523.7, "PBEsol": 491.5, "LDA": 539.1, "one-shot HSE06": 501.9, "HSE06": 501.6}, "its_own_crystal's_part_of_that_meV_per_cation": {"r²SCAN+rVV10": 34.8, "r²SCAN": 50.0, "PBEsol": 52.3, "LDA": 40.1, "one-shot HSE06": 62.4, "HSE06": 62.7}}, "r²SCAN+rVV10_stress": {"principal_strains_percent": [1.15, -0.63], "energy_gained_by_freeing_the_lattice_meV_per_cation": 4.8}, "r²SCAN+rVV10_polarisation": {"cations'_mean_shift_against_the_anions_along_x_y_and_the_normal_A": {"in_the_crystal": [-0.289, 0.0, 0.0], "in_the_film's_middle": [-0.276, 0.0, 0.0]}, "about_that_shift": "The film's is the crystal's, plus the mean change in each middle cation's offset from the centre of the 8 anions that are its nearest in the unstrained crystal.", "that_shift_in_the_middle_along_the_crystal's_as_percent_of_it": 96}, "levels_eV": {"the_top's_vacuum_over_the_bottom's": {"r²SCAN+rVV10": 0.0, "r²SCAN": 0.0, "PBEsol": 0.0, "LDA": 0.0, "HSE06": -0.01}, "about_the_edges": "Against the vacuum beside each face. The film's own edges are its last filled and first empty levels, wherever in the film they lie. The crystal's edges are those of the bulk, placed by the mean potential at the middle layers' cations, so they leave out surface states and confinement.", "the_film's_own_edges": {"r²SCAN+rVV10": {"top": {"ionisation_energy": 5.93, "electron_affinity": 1.89}, "bottom": {"ionisation_energy": 5.93, "electron_affinity": 1.89}, "gap": 4.04}, "one-shot HSE06": {"top": {"ionisation_energy": 6.67, "electron_affinity": 1.44}, "bottom": {"ionisation_energy": 6.68, "electron_affinity": 1.45}, "gap": 5.23}, "HSE06": {"top": {"ionisation_energy": 6.6, "electron_affinity": 1.48}, "bottom": {"ionisation_energy": 6.61, "electron_affinity": 1.48}, "gap": 5.12}}, "the_crystal's_edges": {"r²SCAN+rVV10": {"top": {"ionisation_energy": 6.17, "electron_affinity": 1.79}, "bottom": {"ionisation_energy": 6.18, "electron_affinity": 1.79}, "gap": 4.38}, "one-shot HSE06": {"top": {"ionisation_energy": 6.91, "electron_affinity": 1.31}, "bottom": {"ionisation_energy": 6.92, "electron_affinity": 1.31}, "gap": 5.61}, "HSE06": {"top": {"ionisation_energy": 6.85, "electron_affinity": 1.34}, "bottom": {"ionisation_energy": 6.85, "electron_affinity": 1.35}, "gap": 5.5}}}, "r²SCAN+rVV10_structure": {"about": "Coordinations are Hoppe's effective ones, with their weighted bond lengths. An anion's charge is Bader's, with its hydrogens'. A face's anions are those down to 1.2 Å under its outer layer of cations.", "space_group_within_0.05_A": "P2_1", "its_cut_leaves_two_like_faces": true, "the_crystal": {"coordination": 6.8, "bond_A": 2.148, "bader_charge_e": 2.68, "anions": ["4 O on 3 cations at 2.12 Å, -1.33 e", "4 O on 4 cations at 2.19 Å, -1.35 e"]}, "layers_of_cations_from_the_top": {"coordination": [5.2, 6.6, 6.8, 6.8, 6.8, 6.8, 6.6, 5.2], "bond_A": [2.076, 2.145, 2.146, 2.15, 2.15, 2.146, 2.145, 2.076], "bader_charge_e": [2.59, 2.67, 2.68, 2.68, 2.68, 2.68, 2.67, 2.59]}, "spacings_between_them_A": [1.312, 2.218, 1.504, 2.122, 1.504, 2.218, 1.312], "their_changes_from_the_crystal's_percent": [-18.0, 8.1, -6.0, 3.5, -6.0, 8.1, -18.1], "each_face's_anions_and_any_foreign_ones_inside": {"top": ["1 O on 2 cations at 2.01 Å, -1.26 e", "4 O on 3 cations at 2.12 Å, -1.32 e"], "bottom": ["1 O on 2 cations at 2.01 Å, -1.26 e", "4 O on 3 cations at 2.12 Å, -1.32 e"]}, "cell_A": [[5.143, 0.0, 0.0], [0.0, 7.264, 0.0], [0.0, 0.0, 27.1]], "fractional_positions": {"O": "0.5097 0.5253 0.7418; 0.0623 0.1209 0.7404; 0.9901 0.5088 0.7347; 0.5718 0.0042 0.7224; 0.0941 0.7965 0.6915; 0.4961 0.2946 0.6644; 0.5957 0.6898 0.6602; 0.9922 0.2854 0.6598; 0.4974 0.0013 0.6090; 0.1055 0.6056 0.6076; 0.9965 0.9864 0.6040; 0.6057 0.4868 0.5763; 0.1055 0.2791 0.5586; 0.4987 0.7809 0.5298; 0.6055 0.1591 0.5269; 0.9983 0.7634 0.5259; 0.4985 0.4815 0.4740; 0.1056 0.0857 0.4730; 0.9988 0.4640 0.4701; 0.6059 0.9658 0.4413; 0.1056 0.7581 0.4236; 0.4967 0.2585 0.3959; 0.6056 0.6394 0.3923; 0.9976 0.2437 0.3910; 0.4926 0.9597 0.3400; 0.0960 0.5550 0.3397; 0.9965 0.9504 0.3355; 0.5947 0.4485 0.3084; 0.0714 0.2406 0.2774; 0.4904 0.7361 0.2652; 0.5620 0.1244 0.2595; 0.0099 0.7195 0.2582", "Zr": "0.7429 0.7430 0.7255; 0.7605 0.2795 0.7242; 0.2468 0.5271 0.6770; 0.2414 0.0497 0.6759; 0.7421 0.2346 0.5975; 0.7503 0.7585 0.5917; 0.2471 0.0109 0.5413; 0.2464 0.5274 0.5369; 0.7466 0.7175 0.4630; 0.7471 0.2340 0.4586; 0.2507 0.4864 0.4082; 0.2422 0.0102 0.4024; 0.7418 0.1953 0.3240; 0.7471 0.7179 0.3229; 0.2610 0.9655 0.2757; 0.2433 0.5017 0.2744"}}, "run_times": ["a crystal's r²SCAN+rVV10 relaxation in VASP, with steps from PET-MAD, 2 runs (12 atoms): 274 to 1,361 s each on 16 vCPUs (AMD EPYC).", "a search of the faces with the learned potential PET-MAD, 2 runs (48 atoms): 100 to 159 s each on 16 vCPUs (AMD EPYC, Intel Xeon).", "a film's r²SCAN+rVV10 relaxation in VASP, with steps from PET-MAD, 2 runs (48 atoms): 347 to 794 s each on 16 vCPUs (AMD EPYC).", "relaxations with the learned potential PET-MAD, 3 runs (48 atoms): 34 to 105 s each on 8 vCPUs (AMD EPYC, Intel Xeon).", "a film's single points in VASP, in r²SCAN+rVV10, r²SCAN, PBEsol and the LDA, with Bader's charges by critic2 (48 atoms): 814 s on 16 vCPUs (AMD EPYC).", "a film's one-shot HSE06 single point in VASP, after one in r²SCAN+rVV10 (48 atoms): 580 s on 16 vCPUs (AMD EPYC).", "a film's HSE06 single point in VASP, after one in r²SCAN+rVV10 (48 atoms): 4,631 s on 32 vCPUs (AMD EPYC).", "a crystal's single points in VASP, in r²SCAN+rVV10, r²SCAN, PBEsol and the LDA, with Bader's charges by critic2 (12 atoms): 159 s on 8 vCPUs (AMD EPYC).", "a crystal's one-shot HSE06 single point in VASP, after one in r²SCAN+rVV10, 3 runs (12 atoms): 171 to 278 s each on 8 vCPUs (AMD EPYC).", "a crystal's HSE06 single point in VASP, after one in r²SCAN+rVV10, 3 runs (12 atoms): 888 to 1,197 s each on 32 vCPUs (AMD EPYC).", "a crystal's single points in VASP, in r²SCAN+rVV10, r²SCAN, PBEsol and the LDA, with Bader's charges by critic2, 2 runs (12 atoms): 179 to 240 s each on 16 vCPUs (AMD EPYC)."]}